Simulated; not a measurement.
{"formula": "Y3MgCuAu2In2", "space_group": "Amm2", "property": "relaxed structure and formation energy", "method": {"name": "r²SCAN", "program": "our DFT code", "known_error": "On alloys and other crystals with few anions or none in our tests, it missed measured formation enthalpies by 0.05 eV per atom and volumes by 1.5% on average. Its competing phases and elements may have used one too. Put on one zero, their energies agreed within 0.13 meV per atom in nine of ten, but about one magnetic run in fifty ended in another state."}, "notes": ["A learned potential took the relaxation's first steps, and DFT finished it. No distortion of lower symmetry was looked for, except any that an order of spins or orbitals brings, so the crystal may be unstable against one.", "The values with spin–orbit coupling rest on a further run, with no atom moved. All the others leave it out. In our tests on six compounds, our DFT code and VASP differed by 0.01 eV per atom on average in the coupling's effect on the formation energy.", "The hull is built from a list of measured and predicted phases of these elements, in the same method. Most of those were relaxed by a learned potential and then loosely by DFT, which in a few left the potential's cell as it was.", "In our tests the cohesive energies of 22 transition metals missed by 0.4 eV per atom on average, and a compound carries its elements' errors in proportion.", "The states at the Fermi level are averaged over about 0.1 eV.", "A label such as Y1 counts that element's sites, in the structure's order.", "Our list of phases has no other structure of this formula, so none was compared."], "structure": {"cell": {"a": 3.906, "b": 13.283, "c": 7.661}, "sites": [["Y", "2a", 0, 0, 0], ["Y", "4d", 0, 0.2056, 0.3887], ["Mg", "2b", 0.5, 0, 0.3502], ["Cu", "2a", 0, 0, 0.5898], ["Au", "4e", 0.5, 0.1629, 0.0973], ["In", "4e", 0.5, 0.1223, 0.7113]], "relaxed_in": "r²SCAN", "before_relaxation": {"source": "a calculated one from the Open Quantum Materials Database", "space_group": "Amm2", "cell": {"a": 3.926, "b": 13.39, "c": 7.705}, "sites": [["Y", "2a", 0, 0, 0], ["Y", "4d", 0, 0.2038, 0.3947], ["Mg", "2b", 0.5, 0, 0.3497], ["Cu", "2a", 0, 0, 0.5904], ["Au", "4e", 0.5, 0.1621, 0.1018], ["In", "4e", 0.5, 0.1239, 0.7164]]}}, "values": {"formation_energy_eV_per_atom": -0.723, "energy_above_hull_meV_per_atom": 0, "cohesive_energy_eV_per_atom": 4.01, "band_gap_eV": 0.0, "states_at_fermi_level_per_eV_per_atom": 0.54, "unenhanced_sommerfeld_coefficient_mJ_per_K2_per_mol_of_atoms": 1.26, "density_g_per_cm3": 8.17, "volume_Å3_per_atom": 22.08, "magnetic_order": "none", "formation_energy_with_spin_orbit_eV_per_atom": -0.742, "band_gap_with_spin_orbit_eV": 0.0, "states_at_fermi_level_with_spin_orbit_per_eV_per_atom": 0.56, "dimensions_of_bonding": 3, "is_polar": true, "nearest_neighbours_Å": {"Mg–Cu": 2.68, "Cu–In": 2.7, "Mg–Au": 2.9, "Y–Au": 3.01}, "neighbours": {"Y1": "4 Au at 3.01 Å, 1 Cu at 3.14 Å, 2 Mg at 3.32 Å and 4 In at 3.37 Å", "Y2": "4 Au (2 at 3.02 and 2 at 3.07 Å), 1 Cu at 3.14 Å, 4 In (2 at 3.30 and 2 at 3.34 Å) and 2 Mg at 3.37 Å", "Mg": "2 Cu at 2.68 Å, 2 Au at 2.90 Å, 2 In at 3.21 Å and 6 Y (2 at 3.32 and 4 at 3.37 Å)", "Cu": "2 Mg at 2.68 Å, 4 In at 2.70 Å and 3 Y at 3.14 Å", "Au": "1 Mg at 2.90 Å, 2 In at 2.98 and 3.01 Å and 6 Y (2 at 3.01, 2 at 3.02 and 2 at 3.07 Å)", "In": "2 Cu at 2.70 Å (92° apart), 2 Au at 2.98 and 3.01 Å, 1 Mg at 3.21 Å, 1 In at 3.25 Å and 6 Y (2 at 3.30, 2 at 3.34 and 2 at 3.37 Å)"}, "shortest_distances_of_other_pairs_Å": {"Y–Y": 3.91, "Mg–Mg": 3.91, "Cu–Cu": 3.91, "Au–Au": 3.91}, "lowest_mixture_of_other_formulas": [{"formula": "YCuIn", "space_group": "P-62m", "share_of_atoms": 0.333, "formation_energy_eV_per_atom": -0.5, "structure_is_from": "the Materials Project"}, {"formula": "Y3MgAu3In2", "space_group": "Amm2", "share_of_atoms": 0.333, "formation_energy_eV_per_atom": -0.839, "structure_is_from": "OQMD"}, {"formula": "Y3Mg2Au3In", "space_group": "Amm2", "share_of_atoms": 0.333, "formation_energy_eV_per_atom": -0.797, "structure_is_by_analogy": true}], "energy_above_that_mixture_meV_per_atom": -11}, "notes_on_the_results": {"notes": ["The formation energy is relative to hcp Y (ferromagnetic in r²SCAN, unlike the real metal; the moments lower that metal by about 40 meV per Y atom), hcp Mg, fcc Cu, fcc Au and tetragonal In.", "No lower state came from starting with parallel or opposed spins."]}, "run_times": {"relaxation_and_ground_state": ["The learned potential PET-MAD, first guess at the structure, which DFT may not use (9 atoms): 13 s on 4 vCPUs (AMD EPYC).", "Our DFT code, r²SCAN single point, 8 runs (9 atoms): from 18 s (168 k-points, light settings) to 46 s (168 k-points, spin-polarised, light settings) on 4 vCPUs (AMD EPYC), summing to 4.5 min.", "Our DFT code, r²SCAN single point, 4 runs (spin-polarised, light settings): from 17 s (9 atoms, 168 k-points) to 29 s (18 atoms, 96 k-points) on 16 vCPUs (AMD EPYC), summing to 92 s.", "Our DFT code, r²SCAN relaxation (9 atoms, 180 k-points, 4 steps): 10 s on 16 vCPUs (AMD EPYC).", "Our DFT code, r²SCAN single point with band energies (9 atoms, 210 k-points, bands at 202 k-points): 13 s on 16 vCPUs (AMD EPYC).", "Our DFT code, r²SCAN single point with density of states (9 atoms, 128 k-points, 1,024-point k-mesh for the density of states): 12 s on 16 vCPUs (AMD EPYC).", "Our DFT code, r²SCAN+SOC single point with density of states (9 atoms, 128 k-points, 1,024-point k-mesh for the density of states): 57 s on 16 vCPUs (AMD EPYC).", "Together these used 68 vCPU-minutes."]}}